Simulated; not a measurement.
{"formula": "Ni3AuSi6", "space_group": "R-3m", "property": "surface energy and work function", "of": {"face": "(0 1 -1 2)", "termination": "Si, with Si at 0.46 Å and NiSi at 0.90 Å beneath it as cut"}, "method": {"name": "r²SCAN on a slab", "program": "dft", "known_error": "In our r²SCAN tests, work functions were 0.2 eV too low on average and up to 0.7 (37 faces of 16 crystals), and five elements' mean surface energies within 21% of measurement; compounds' are untested."}, "notes": ["The slab has no spin, so any moment that Ni would take up at the face is left out.", "The surface stress is rough: in our test on one face of a metal, it went from 0.8 to 1.9 N/m with the mesh and the thickness.", "The cut breaks 14.0 Ni–Si (2.28 to 2.36 Å), 4.7 Au–Si (2.69 Å) and 4.7 Si–Si (2.65 Å) bonds per nm², for the two new faces together.", "The slab is bare and stoichiometric. A learned potential (PET-OMat) chose its cut and starting positions, from which r²SCAN relaxed it. A reconstruction may have been missed, and no other thickness was tried.", "The values leave out spin–orbit coupling."], "structure": {"cell": {"a": 3.749, "c": 33.659}, "sites": [["Ni", "3a", 0, 0, 0], ["Ni", "6c", 0, 0, 0.4245], ["Au", "3b", 0, 0, 0.5], ["Si", "6c", 0, 0, 0.0697], ["Si", "6c", 0, 0, 0.2142], ["Si", "6c", 0, 0, 0.3574]], "relaxed_in": "r²SCAN", "starting_structure": "a calculated one from the Materials Project", "slab": {"atoms": 40, "thickness_A": 12.8, "surface_cell": {"a": 3.75, "b": 11.43, "gamma": 90.0}}}, "values": {"surface_energy_J_per_m2": 1.34, "work_function_eV": 4.93, "tensile_surface_stress_averaged_over_directions_N_per_m": -0.5, "outer_atoms_move_out_from_slab_middle_A": {"Si": -0.4}}, "ground_state": {"method": "r²SCAN", "program": "dft", "energy_above_hull_meV_per_atom": 0, "magnetic_order": "none"}, "run_times": {"this_property": ["The learned potential PET-OMat, first guess at the structure, which DFT may not use (10 atoms): 8 s on 4 vCPUs (AMD EPYC).", "The learned potential PET-OMat, screening and relaxations of candidate slabs, 4 runs (at most 112 atoms): from 37 s (1 face) to 6.3 min (15 faces) on 16 vCPUs (AMD EPYC), summing to 9.9 min.", "r²SCAN relaxation in a fixed cell, 5 runs (cell with vacuum, 5 steps): from 29 s (20 atoms, 60 k-points) to 1.8 min (40 atoms, 40 k-points) on 16 vCPUs (AMD EPYC), summing to 6.1 min.", "r²SCAN single point, 9 runs: from 28 s (10 atoms, 1,575 k-points) to 2.7 min (80 atoms, 40 k-points, cell with vacuum) on 16 vCPUs (AMD EPYC), summing to 10 min.", "Together these used 7.0 vCPU-hours.", "These runs were for 5 cuts of its faces together."]}}